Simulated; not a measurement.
{"formula": "Ni4Rh", "space_group": "I4/m", "property": "orbital make-up of the electronic states", "method": {"name": "r²SCAN, with Löwdin's projections of the states", "program": "our DFT code", "known_error": "In our tests on 61 crystals, our DFT code and VASP agreed within 0.05 eV on a centre and 1 point on a share nine times in ten, but another choice of orbitals often changes a share by 10 to 60% of itself, and typically moves a centre by 0.1 eV, or by 0.3 for an early metal's d and 0.7 for a metal's p."}, "notes": ["Our DFT code projects the states on free atoms' orbitals, made orthogonal by Löwdin's method, and our own script averages over energy, so counts and shares are approximate.", "A shell's centre is the mean energy of the middle 80% of its filled states, over all its element's atoms, and its marks are the means around their 10% and 90% points. Its count includes its share of the bonds, so a formally empty shell has one too.", "Energies are from the Fermi level, and states are counted down to −12 eV. A shell may have gaps between its marks, so its centre is a mean and needn't be a level. Weight in a distant band can pull a mark far out, and the centre too.", "Densities of states are of both spins, and are converged to about 5%, except beside narrow peaks and in dips. Those at the Fermi level are averaged over about 0.1 eV, so beside a steep edge they take in its tail.", "The rest of the states lies in shells that aren't named, such as most elements' outer s, or in no orbital, as between the atoms. Most metals' empty p shells aren't projected on, so their neighbours' counts and shares take in part of that weight.", "The remaining notes are on the crystal's structure and ground state.", "r²SCAN can give a metal moments that are too large, or that the real one lacks, and can choose the wrong order."], "caution": "The crystal's structure or ground state is in some doubt; see the notes after the results.", "structure": {"cell": {"a": 5.64, "c": 3.554}, "sites": [["Ni", "8h", 0.1958, 0.4017, 0], ["Rh", "2a", 0, 0, 0]], "relaxed_in": "r²SCAN", "starting_structure": "a calculated one from the Alexandria database"}, "values": {"filled_shells": {"Ni 3d": {"electrons_per_atom": 8.8, "centre_eV": -2.31, "lower_mark_eV": -4.4, "upper_mark_eV": -0.7}, "Rh 4d": {"electrons_per_atom": 8.4, "centre_eV": -3.18, "lower_mark_eV": -5.3, "upper_mark_eV": -0.7}}, "states_at_the_fermi_level_per_eV_per_atom": 1.13, "mean_states_per_eV_per_atom_in_ranges_from_the_fermi_level": {"−1.5 to 0 eV": 1.72, "−0.3 to 0 eV": 1.0, "0 to 0.3 eV": 1.04, "0 to 1.5 eV": 0.73}, "shares_at_the_fermi_level_percent": {"Ni 3d": 82, "Rh 4d": 11, "the rest": 7}, "states_at_the_fermi_level_per_eV_per_atom_of_its_element": {"Ni 3d": 1.15, "Rh 4d": 0.65}}, "ground_state": {"method": "r²SCAN", "program": "our DFT code", "energy_above_hull_meV_per_atom": 0, "magnetic_order": "ferromagnetic"}, "notes_on_the_results": {"notes": ["Within 1.5 eV of the Fermi level the density of states, per eV and atom and averaged over about 0.1 eV, is highest (2.76) at the lower end of that range. Within 1.5 eV of the Fermi level it is lowest (0.30) at the upper end of that range.", "The remaining notes are on the crystal's structure and ground state.", "The ground state leaves out spin–orbit coupling, which is strong on Rh, and can change or remove the moments, and with them the order and any gap."]}, "run_times": {"this_property": ["Our DFT code, r²SCAN single point with density of states (5 atoms, 12×12×12 k-mesh, 22×22×22 k-mesh for the density of states, spin-polarised): 46 s on 16 vCPUs (AMD EPYC)."]}}